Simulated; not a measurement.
{"formula": "IrSb3", "space_group": "Im-3", "property": "the gap in a hybrid made for molecules, with unscreened exchange at long range", "method": {"name": "a long-range corrected hybrid, starting from the crystal as relaxed in r²SCAN", "program": "dft", "settings": {"hybrid": "CAM-B3LYP"}, "run_in": "CAM-B3LYP", "as_run": ["The DFT code calculated the crystal as relaxed in r²SCAN, with no atom moved, in CAM-B3LYP, which has 19% exact exchange at short range and 65% at long range, with parameters fitted to molecules."], "in_general": "CAM-B3LYP (Yanai et al., 2004) and LC-ωPBE (Vydrov and Scuseria, 2006) lack a crystal's screening. Spin–orbit coupling and zero-point motion are left out. Allowing for those, in our tests CAM-B3LYP's gaps were 1 to 3 eV too wide in semiconductors and main-group oxides, and LC-ωPBE's 4 to 5, reaching 5 and 7 with partly filled d shells. CAM-B3LYP was within about 1 eV in alkali halides and alkaline-earth fluorides. The DFT code gives the levels and the moments. Our own scripts find the band edges, taking levels between the k-mesh's points from a like hybrid of shorter range."}, "notes": ["The DFT code calculated the crystal as relaxed in r²SCAN, with no atom moved, in CAM-B3LYP, which has 19% exact exchange at short range and 65% at long range, with parameters fitted to molecules."], "structure": {"cell": {"a": 9.327}, "sites": [["Ir", "8c", 0.25, 0.25, 0.25], ["Sb", "24g", 0, 0.1534, 0.3397]], "relaxed_in": "r²SCAN", "starting_structure": "a measured one from the Crystallography Open Database"}, "values": {"band_gap_by_CAM-B3LYP_in_eV": 2.75}, "notes_on_the_results": {"notes": ["Band gap (CAM-B3LYP): 2.75 eV, direct, at Γ. r²SCAN's own gap is 0.36 eV, and direct."]}, "run_times": {"this_calculation": ["CAM-B3LYP single point (16 atoms, 32 k-points): 55 s on 16 vCPUs (AMD EPYC).", "The DFT code, double-range-separated hybrid single point with band energies (16 atoms, 32 k-points, bands at 1 k-point): 84 s on 16 vCPUs (AMD EPYC).", "Together these used 37 vCPU-minutes."]}}